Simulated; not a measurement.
{"formula": "Rb3Li3As2", "space_group": "R-3m", "property": "refractive index and optical absorption", "method": {"name": "r²SCAN+rVV10 by independent particles, moved to HSE06's gap, without excitons, local fields, phonons or spin–orbit coupling", "program": "dft", "known_error": "In our tests on 54 crystals with direct gaps over 1.2 eV, it missed the refractive index measured below the gap by 3% on average, while Abbe numbers were about a quarter too high, and absorption near the edge was often only half the measured."}, "notes": ["The onsets share the error of HSE06's gap. In our tests on 150 semiconductors to which it gave 1 to 4 eV, HSE06 missed the measured gap by 0.3 eV on average, and was up to about 1 eV too narrow in ionic ones.", "The remaining notes are on the crystal's structure and ground state.", "The gap in r²SCAN+rVV10 is typically 20 to 30% too narrow, by our tests."], "caution": "Some of these results are doubtful; see the notes after them.", "structure": {"cell": {"a": 6.158, "c": 22.237}, "sites": [["Rb", "3a", 0, 0, 0], ["Rb", "6c", 0, 0, 0.3989], ["Li", "9d", 0.5, 0, 0.5], ["As", "6c", 0, 0, 0.2438]], "relaxed_in": "r²SCAN+rVV10", "starting_structure": "a calculated one, made by putting other elements into a structure from the Materials Project or the Crystallography Open Database and relaxing it with the learned potential PET-OMat"}, "values": {"refractive_index_at_long_wavelengths": 2.37, "electronic_permittivity": 5.63, "refractive_index_at_589_nm": 2.9, "refractive_index_at_589_nm_by_polarisation": {"across c": 2.92, "along c": 2.84}, "birefringence_at_long_wavelengths": 0.025, "birefringence_at_589_nm": 0.084, "abbe_number": null, "onset_of_direct_absorption_at_1_per_μm_eV": 1.85, "onset_above_band_gap_eV": 0.33, "onset_of_direct_absorption_at_10_per_μm_eV": 2.52, "direct_absorption_at_589_nm_per_μm": 4.3, "efficiency_of_an_ideal_solar_cell_0.5_μm_thick_by_direct_absorption_percent": 20.1}, "ground_state": {"method": "r²SCAN+rVV10", "program": "dft", "energy_above_hull_meV_per_atom": 30, "magnetic_order": "none"}, "notes_on_the_results": {"notes": ["Every transition is moved up by 0.22 eV, which makes the least direct gap 1.83 eV, as in HSE06. The band gap in HSE06 is 1.52 eV, and without phonons nothing is absorbed between the two.", "The transition across r²SCAN+rVV10's least direct gap, at Γ, is allowed: its Kane energy 2|p|²/m is 4.01 eV, as a mean over polarisations (6.0 across c and 0.00 along c). That is summed over the 4 transitions within about 0.03 eV of the lowest. Another strong transition lies only 0.11 eV higher, and isn't counted.", "Some polarisation reaches 1 per μm at 1.83 eV, and at 1.94 eV all of them do, a spread of 0.11 eV. By axis, it is first reached at 1.83 eV across c and 1.94 eV along c.", "Up to 9 eV, the mean ε₂, smoothed by 0.1 eV, has peaks of 13 at 3.5 eV, 4.3 at 4.9 eV and 2.6 at 6.2 eV.", "Light of 589 nm lies above the direct gap, so the index there is the real part of a complex one, which we haven't tested and which can change fast with the wavelength. The mean index rises by 0.4599 from 656 to 486 nm, for an Abbe number of 4.1, which doesn't count, since the crystal absorbs at or near those wavelengths.", "Sunlight (AM1.5G) offers 28.3 mA/cm² above the band gap of 1.52 eV, of which a film 500 nm thick on a mirror, with no reflection at its front, absorbs 18.0 by direct transitions. With only the radiative loss of a perfect absorber with that gap, a film's efficiency would be 20.1%. With so indirect a gap a real film also absorbs with a phonon's help, as silicon does, and could be far more efficient."]}, "run_times": {"this_property": ["HSE06 single point with band energies (8 atoms, 108 k-points, bands at 3 k-points): 22 s on 16 vCPUs (Intel Xeon).", "r²SCAN+rVV10 single point with independent-particle optics (8 atoms, 108 k-points, 76 bands, k·p interpolation between the k-points): 38 s on 4 vCPUs (Intel Xeon).", "r²SCAN+rVV10 single point with independent-particle optics (8 atoms, 108 k-points, 1 k-point for the optics, 16 empty bands): 23 s on 4 vCPUs (Intel Xeon).", "Together these used 9.9 vCPU-minutes."]}}